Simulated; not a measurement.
{"formula": "LaCoSn3", "space_group": "Cmmm", "property": "plasma frequency and Fermi velocity", "method": {"name": "r²SCAN", "program": "The DFT code and BoltzTraP2 26.3.1", "known_error": "In our tests on 28 metals, its plasma frequencies missed the measured ones by 13% in the median and were mostly too high, most of all in the magnets Fe and FeSn, at 1.7 and 2.6 times the measured."}, "notes": ["BoltzTraP2 interpolated the bands from 983 irreducible k-points. The sums over the Fermi surface are at 300 K, without spin–orbit coupling. The plasma frequency is Drude's, unscreened. All electrons are taken to have one mean free path λ, which isn't calculated. Correlations that make electrons heavier are left out.", "These are the figures of the magnetic order that is given, and can change much with that order.", "The remaining notes are on the crystal's structure and ground state.", "r²SCAN puts the magnetic metals Cr, Fe and Co too low in energy beside many of their compounds, so one that has been made can seem unstable, most of all where that element is among its competing phases. r²SCAN puts grey tin, the reference for Sn, about 0.1 eV per atom too far below white tin, the metal (against the real difference in Mehl et al., arXiv:2010.07168). So a metal's formation energy can be about 0.1 eV too high for each Sn atom, as our fit to measured intermetallics also finds, with a wide scatter. That changes its energy above the hull only where elemental Sn is a competing phase.", "r²SCAN can give a metal moments that are too large, or that the real one lacks, and can choose the wrong order."], "caution": "The crystal's structure or ground state is in some doubt; see the notes after the results.", "structure": {"cell": {"a": 4.543, "b": 23.899, "c": 4.525}, "sites": [["La", "4i", 0, 0.169, 0], ["Co", "4j", 0, 0.3912, 0.5], ["Sn", "4i", 0, 0.4396, 0], ["Sn", "4j", 0, 0.0606, 0.5], ["Sn", "4j", 0, 0.2871, 0.5]], "relaxed_in": "r²SCAN", "starting_structure": "a calculated one from the Alexandria database"}, "values": {"plasma_frequency_eV": 3.12, "rms_fermi_velocity_1e5_m_per_s": 4.35, "resistivity_times_mean_free_path_1e-16_ohm_m2": 25.1, "lowest_plasma_frequency_eV": 1.83, "highest_plasma_frequency_eV": 3.71, "resistivity_times_mean_free_path_along_best_axis_1e-16_ohm_m2": 18.0, "resistivity_times_mean_free_path_along_worst_axis_1e-16_ohm_m2": 65.5, "spin_polarisation_of_current_percent": 31}, "ground_state": {"method": "r²SCAN", "program": "dft", "energy_above_hull_meV_per_atom": 23, "magnetic_order": "ferromagnetic", "kind_of_order_is_decided_in_this_method": false}, "notes_on_the_results": {"notes": ["The plasma frequency is 3.71 eV along a, 3.46 along c and 1.83 along b, with a root mean square of 3.12.", "The resistivity times λ is 18.0 × 10⁻¹⁶ Ω m² along a, 20.5 along c and 65.5 along b, with a harmonic mean of 25.1.", "The mean plasma frequency is 2.53 eV for the majority spin and 1.83 eV for the minority spin, which add in squares. In these sums the two spins have 0.15 and 0.33 states per eV and atom, with root-mean-square velocities of 6.27 and 3.08 × 10⁵ m/s. With one relaxation time, the current's spin polarisation is 31%, in favour of the majority spin.", "The remaining notes are on the crystal's structure and ground state.", "Another structure of this formula, one built by analogy with a form of LaCoGe₃, in space group I4mm, lies 7 meV per atom below the crystal.", "The magnetic order is undecided, since the lowest states are too close to rank with confidence."]}, "run_times": {"this_property": ["r²SCAN single point with band energies, 8 runs (10 atoms, 432 k-points, spin-polarised): from 26 s (bands at 385 k-points) to 57 s (bands at 320 k-points) on 16 vCPUs, summing to 5.4 min.", "BoltzTraP2, band interpolation and Boltzmann transport, 4 runs (10 atoms, 11 bands): from 6 s (68 irreducible k-points) to 9 s (983 irreducible k-points) on 4 vCPUs (Intel Xeon), summing to 27 s.", "Together these used 88 vCPU-minutes."]}}